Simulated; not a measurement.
{"material": "amorphous Sc₀.₇Sn₀.₃O₁.₄₁N₀.₁₆ on 4H-SiC", "family": "amorphous insulators on GaN and silicon carbide", "design": {"channel": "4H-SiC", "host": "Sc", "guest": "Sn", "share": 0.3, "nitrogen": 0.1}, "what": "one cell of amorphous Sc₀.₇Sn₀.₃O₁.₄₁N₀.₁₆", "formula": "Sc28Sn12N6O57", "method": "Quenched from the melt with the learned potential PET-MAD, which also gave the vibrations, and relaxed with its cell in r²SCAN (our DFT code). The gap with vibrations is from one snapshot, so its difference from the gap at rest is noisy. A gap is at Γ. It passes over one filled level for every 20 anions, and up to as many empty ones that are spread over fewer than ten atoms. The optical permittivity is from r²SCAN in VASP.", "check_against_measurements": {"summary": "Barriers for holes were compared with 18 photoemission values from three groups, mostly of simple oxides on GaN. A change of insulator within one group's values was 0.63 eV off, against 1.03 eV for predicting no change, but among the metal oxides alone it was hardly better than predicting no change. Barriers for electrons failed the same check (1.6 eV off, no better than no change), and oxynitrides, the interface's own dipole and the other properties are unchecked.", "properties": {"barrier for holes": {"bar": "missed, with an error in a change of 0.63 eV, where 0.5 was allowed and predicting no change gives 1.03", "least_change_taken_as_resolved": "0.65 eV"}}, "failed": {"barrier for electrons": "an error in a change of 1.63 eV, against a bar of 0.50 and 1.60 for predicting no change"}}, "known_limit": "Against 12 measured cases on GaN and SiC, ten of this method's conduction edges were within about 0.8 eV, as often high as low. MgO's was about 3 eV too low, and that of an oxide of Al and Ti 1.5 eV too high. So a change in the barrier for electrons between insulators was no better than predicting none.", "caveats": ["By our own rule, a cell is partly crystallised if its cations' strongest Bragg peak is over half a perfect crystal's. Glassy ones have 0.15 to 0.4 of it, and some lie between.", "The hybrid's gaps of these glasses can miss those of real films by about 2 eV either way. Silica's is 9.9 eV against a measured 8.9 (Afanas'ev and Stesmans, 2000), and MgO's barriers on GaN are 2.3 eV for holes and 0.1 for electrons, against a measured 1.2 and 2.8 (Supardan and colleagues, 2019)."], "quench_ps": 13.8, "partly_crystallised": false, "gap_ev": {"r2scan": 2.621, "hse06": 3.52, "dielectric_dependent_pbe0": 4.062, "dielectric_dependent_pbe0_with_vibrations": 3.762}, "cations": {"Sc": {"anions_around": 5.786, "median_bond_angstrom": 2.116}, "Sn": {"anions_around": 4.75, "median_bond_angstrom": 2.055}}, "largest_force_left_ev_angstrom": 1.268, "structure_from_learned_potential": {"lattice_angstrom": [[11.378, 0.0, 0.0], [0.0, 11.378, 0.0], [0.0, 0.0, 11.378]], "sites_fractional": [["Sc", 0.5261, 0.7744, 0.3428], ["Sc", 0.4431, 0.5301, 0.4366], ["O", 0.22, 0.0429, 0.7279], ["Sn", 0.882, 0.0707, 0.5229], ["O", 0.2366, 0.1033, 0.5027], ["O", 0.0557, 0.6237, 0.871], ["O", 0.4635, 0.97, 0.6501], ["Sc", 0.2726, 0.687, 0.9003], ["O", 0.3129, 0.0029, 0.0449], ["N", 0.78, 0.5297, 0.2261], ["Sc", 0.6349, 0.5657, 0.6361], ["O", 0.4488, 0.7131, 0.4906], ["Sn", 0.6181, 0.4454, 0.2479], ["O", 0.8111, 0.2583, 0.1277], ["Sn", 0.2525, 0.4086, 0.0168], ["Sc", 0.2236, 0.9695, 0.8888], ["Sn", 0.3548, 0.1095, 0.6357], ["Sn", 0.7996, 0.2549, 0.7034], ["O", 0.2097, 0.6468, 0.2717], ["O", 0.4383, 0.6772, 0.9898], ["Sc", 0.7529, 0.4442, 0.8561], ["O", 0.2342, 0.5783, 0.0444], ["Sc", 0.2918, 0.4957, 0.6546], ["O", 0.0179, 0.0963, 0.1165], ["O", 0.235, 0.7893, 0.0643], ["Sc", 0.8316, 0.575, 0.3995], ["O", 0.7466, 0.6053, 0.7877], ["O", 0.6462, 0.3902, 0.7065], ["O", 0.1384, 0.4241, 0.7053], ["N", 0.9152, 0.1145, 0.7], ["O", 0.5915, 0.4741, 0.9261], ["Sc", 0.7867, 0.7048, 0.1639], ["O", 0.7455, 0.2565, 0.8748], ["Sc", 0.3568, 0.6716, 0.1516], ["O", 0.5786, 0.9287, 0.4067], ["Sc", 0.9597, 0.9369, 0.0729], ["Sc", 0.544, 0.3166, 0.5571], ["Sn", 0.0256, 0.4522, 0.841], ["O", 0.7416, 0.9527, 0.6105], ["O", 0.006, 0.0569, 0.374], ["N", 0.9649, 0.8971, 0.5313], ["Sc", 0.1536, 0.9482, 0.5553], ["Sc", 0.4988, 0.3455, 0.8376], ["N", 0.8971, 0.4038, 0.7209], ["O", 0.8705, 0.8219, 0.784], ["O", 0.3504, 0.4274, 0.8737], ["Sc", 0.1168, 0.1971, 0.4031], ["O", 0.0801, 0.3666, 0.987], ["O", 0.4269, 0.2571, 0.6946], ["O", 0.6581, 0.7989, 0.2305], ["O", 0.3169, 0.8428, 0.8313], ["O", 0.2637, 0.2282, 0.9988], ["Sc", 0.1372, 0.2199, 0.1372], ["O", 0.0459, 0.9492, 0.9092], ["Sc", 0.88, 0.6785, 0.9032], ["Sc", 0.0239, 0.3898, 0.5649], ["O", 0.2508, 0.8164, 0.5835], ["O", 0.892, 0.7281, 0.3247], ["O", 0.5476, 0.6984, 0.7361], ["Sc", 0.0948, 0.6799, 0.1267], ["O", 0.8093, 0.0201, 0.9716], ["O", 0.0742, 0.8619, 0.1889], ["Sc", 0.3989, 0.7899, 0.6776], ["O", 0.2429, 0.1324, 0.2568], ["O", 0.8599, 0.9525, 0.2209], ["O", 0.4673, 0.4817, 0.61], ["O", 0.9322, 0.7498, 0.0575], ["O", 0.8787, 0.4957, 0.9682], ["Sc", 0.9068, 0.4234, 0.1344], ["Sn", 0.5857, 0.6509, 0.9015], ["Sc", 0.2436, 0.9207, 0.1964], ["Sn", 0.8992, 0.9933, 0.822], ["O", 0.1672, 0.879, 0.3858], ["O", 0.644, 0.4896, 0.4535], ["O", 0.3092, 0.6384, 0.7379], ["O", 0.4835, 0.6, 0.2698], ["N", 0.6162, 0.0936, 0.1713], ["O", 0.3724, 0.8187, 0.2677], ["O", 0.2689, 0.5586, 0.4795], ["O", 0.7723, 0.0907, 0.3871], ["O", 0.4722, 0.1509, 0.493], ["Sc", 0.8999, 0.1471, 0.2447], ["Sc", 0.1423, 0.4809, 0.3256], ["Sc", 0.3956, 0.2016, 0.3424], ["Sn", 0.988, 0.8755, 0.3447], ["O", 0.984, 0.5084, 0.4439], ["O", 0.7596, 0.6689, 0.5445], ["O", 0.1639, 0.3519, 0.4555], ["O", 0.2439, 0.375, 0.1919], ["N", 0.5205, 0.1404, 0.2137], ["O", 0.9609, 0.2345, 0.5077], ["Sc", 0.5973, 0.0284, 0.5447], ["Sc", 0.2719, 0.7343, 0.4244], ["O", 0.0308, 0.5279, 0.1901], ["O", 0.5291, 0.2055, 0.9562], ["Sc", 0.6928, 0.9676, 0.2792], ["Sn", 0.8332, 0.806, 0.6125], ["Sn", 0.7049, 0.1649, 0.0191], ["Sn", 0.4021, 0.15, 0.0691], ["O", 0.7181, 0.7079, 0.9962], ["O", 0.6834, 0.1929, 0.5895], ["O", 0.0186, 0.283, 0.2568], ["O", 0.4429, 0.3554, 0.4046]]}, "structure_after_r2scan": {"lattice_angstrom": [[11.186, 0.384, -0.182], [0.384, 11.368, 0.155], [-0.182, 0.155, 11.366]], "sites_fractional": [["Sc", 0.5287, 0.7867, 0.3488], ["Sc", 0.4612, 0.5319, 0.4284], ["O", 0.3059, 0.085, 0.8362], ["Sn", 0.856, 0.0989, 0.5048], ["O", 0.2018, 0.1007, 0.5641], ["O", 0.077, 0.6031, 0.8843], ["O", 0.4382, 0.9535, 0.6634], ["Sc", 0.2683, 0.6423, 0.8757], ["O", 0.2641, 0.0478, 0.0616], ["N", 0.7722, 0.535, 0.2121], ["Sc", 0.6427, 0.5573, 0.6306], ["O", 0.4423, 0.7155, 0.4839], ["Sn", 0.6123, 0.4593, 0.2096], ["O", 0.8307, 0.268, 0.1195], ["Sn", 0.2774, 0.4178, 0.0559], ["Sc", 0.2179, 0.9358, 0.9192], ["Sn", 0.3482, 0.1183, 0.6645], ["Sn", 0.8232, 0.2513, 0.696], ["O", 0.207, 0.6623, 0.2712], ["O", 0.4419, 0.6783, 0.9815], ["Sc", 0.7695, 0.4253, 0.8637], ["O", 0.2474, 0.59, 0.0585], ["Sc", 0.2912, 0.4671, 0.6234], ["O", 0.045, 0.0704, 0.1381], ["O", 0.2329, 0.8193, 0.0636], ["Sc", 0.8191, 0.5772, 0.3935], ["O", 0.7505, 0.5933, 0.7893], ["O", 0.6638, 0.3737, 0.6972], ["O", 0.1455, 0.4221, 0.7061], ["N", 0.9312, 0.0911, 0.679], ["O", 0.5978, 0.4697, 0.9167], ["Sc", 0.7734, 0.7155, 0.1519], ["O", 0.7842, 0.2399, 0.8692], ["Sc", 0.3634, 0.6991, 0.1401], ["O", 0.6106, 0.9227, 0.4301], ["Sc", 0.9537, 0.9337, 0.0589], ["Sc", 0.544, 0.2974, 0.5585], ["Sn", 0.05, 0.4332, 0.8533], ["O", 0.7242, 0.9286, 0.6862], ["O", 0.006, 0.0864, 0.4022], ["N", 0.9186, 0.9064, 0.5032], ["Sc", 0.1128, 0.9535, 0.5417], ["Sc", 0.4871, 0.3699, 0.8196], ["N", 0.9145, 0.3962, 0.7404], ["O", 0.9147, 0.795, 0.7648], ["O", 0.3411, 0.4448, 0.8983], ["Sc", 0.1363, 0.2012, 0.4087], ["O", 0.1251, 0.3416, 0.0007], ["O", 0.3895, 0.2927, 0.6825], ["O", 0.6452, 0.8194, 0.2234], ["O", 0.2857, 0.8124, 0.8216], ["O", 0.3528, 0.2527, 0.091], ["Sc", 0.1553, 0.1983, 0.1321], ["O", 0.0407, 0.952, 0.9033], ["Sc", 0.886, 0.6665, 0.8963], ["Sc", 0.0152, 0.3988, 0.5744], ["O", 0.222, 0.8173, 0.5757], ["O", 0.8758, 0.7241, 0.3117], ["O", 0.5409, 0.6885, 0.7233], ["Sc", 0.0938, 0.6773, 0.1243], ["O", 0.8063, 0.9974, 0.952], ["O", 0.0583, 0.8454, 0.1892], ["Sc", 0.3766, 0.7772, 0.6728], ["O", 0.2526, 0.1465, 0.2886], ["O", 0.8505, 0.9664, 0.2126], ["O", 0.479, 0.4754, 0.601], ["O", 0.927, 0.7502, 0.0459], ["O", 0.8985, 0.4851, 0.9718], ["Sc", 0.9155, 0.4208, 0.1432], ["Sn", 0.5883, 0.6474, 0.8897], ["Sc", 0.215, 0.9347, 0.2038], ["Sn", 0.8826, 0.973, 0.7996], ["O", 0.1458, 0.8951, 0.3775], ["O", 0.6498, 0.5158, 0.4481], ["O", 0.3102, 0.61, 0.7147], ["O", 0.4925, 0.6108, 0.2594], ["N", 0.5367, 0.0551, 0.1406], ["O", 0.3669, 0.8351, 0.2722], ["O", 0.2747, 0.5576, 0.4646], ["O", 0.7648, 0.1243, 0.3508], ["O", 0.4658, 0.1435, 0.5348], ["Sc", 0.9104, 0.1517, 0.2396], ["Sc", 0.1471, 0.4967, 0.3418], ["Sc", 0.3881, 0.2557, 0.2783], ["Sn", 0.9634, 0.8682, 0.3335], ["O", 0.983, 0.5197, 0.4472], ["O", 0.7631, 0.6665, 0.5451], ["O", 0.1646, 0.3546, 0.4755], ["O", 0.2707, 0.3982, 0.233], ["N", 0.512, 0.1057, 0.2279], ["O", 0.8975, 0.2761, 0.5261], ["Sc", 0.585, 0.0055, 0.5809], ["Sc", 0.2669, 0.7427, 0.4185], ["O", 0.0398, 0.5282, 0.192], ["O", 0.5232, 0.2142, 0.8936], ["Sc", 0.6763, 0.988, 0.2785], ["Sn", 0.8243, 0.804, 0.6093], ["Sn", 0.7106, 0.1609, 0.0063], ["Sn", 0.4088, 0.1209, 0.9836], ["O", 0.717, 0.7121, 0.9812], ["O", 0.6945, 0.1625, 0.5889], ["O", 0.0365, 0.2784, 0.2504], ["O", 0.4745, 0.3517, 0.3969]]}, "run_times": ["r²SCAN and HSE06 on the channel's crystal in our DFT code (8 atoms): 8 s on 16 vCPUs (Intel Xeon).", "melt, quench and vibrations of the glass with PET-MAD, 6 runs (103 atoms): 1,236 to 3,499 s each on 4 vCPUs (AMD EPYC, Intel Xeon).", "r²SCAN relaxation of the glass in our DFT code, 6 runs (103 atoms): 141 to 902 s each on 16 vCPUs (AMD EPYC, Intel Xeon).", "levels of the glass in our DFT code, once with HSE06 and twice with dielectric-dependent PBE0, 6 runs (103 atoms): 292 to 436 s each on 16 vCPUs (AMD EPYC, Intel Xeon).", "melt and quench of the insulator on the channel with PET-MAD, 10 runs (282 atoms): 627 to 1,756 s each on 16 vCPUs (AMD EPYC, Intel Xeon).", "r²SCAN relaxation of the stack in our DFT code, 10 runs (378 atoms): 226 to 593 s each on 16 vCPUs (AMD EPYC, Intel Xeon)."]}